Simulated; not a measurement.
{"formula": "Zr5Sn3Si", "space_group": "P6_3/mcm", "property": "orbital make-up of the electronic states", "method": {"name": "r²SCAN, with Löwdin's projections of the states", "program": "our DFT code", "known_error": "In our tests on 61 crystals, our DFT code and VASP agreed within 0.05 eV on a centre and 1 point on a share nine times in ten, but another choice of orbitals often changes a share by 10 to 60% of itself, and typically moves a centre by 0.1 eV, or by 0.3 for an early metal's d and 0.7 for a metal's p."}, "notes": ["Our DFT code projects the states on free atoms' orbitals, made orthogonal by Löwdin's method, and our own script averages over energy, so counts and shares are approximate.", "A shell's centre is the mean energy of the middle 80% of its filled states, over all its element's atoms, and its marks are the means around their 10% and 90% points. Its count includes its share of the bonds, so a formally empty shell has one too.", "Energies are from the Fermi level, and states are counted down to −17 eV. A shell may have gaps between its marks, so its centre is a mean and needn't be a level. Weight in a distant band can pull a mark far out, and the centre too.", "Densities of states are of both spins, and are converged to about 5%, except beside narrow peaks and in dips. Those at the Fermi level are averaged over about 0.1 eV, so beside a steep edge they take in its tail.", "The rest of the states lies in shells that aren't named, such as most elements' outer s, or in no orbital, as between the atoms. Most metals' empty p shells aren't projected on, so their neighbours' counts and shares take in part of that weight.", "These states are calculated without spin–orbit coupling, which would split Sn 5p."], "values": {"filled_shells": {"Zr 4d": {"electrons_per_atom": 3.2, "centre_eV": -1.82, "lower_mark_eV": -5.4, "upper_mark_eV": -0.3}, "Sn 5s": {"electrons_per_atom": 1.3, "centre_eV": -7.76, "lower_mark_eV": -8.8, "upper_mark_eV": -5.1}, "Sn 5p": {"electrons_per_atom": 2.9, "centre_eV": -2.58, "lower_mark_eV": -4.8, "upper_mark_eV": -1.0}, "Si 3p": {"electrons_per_atom": 2.8, "centre_eV": -3.02, "lower_mark_eV": -5.9, "upper_mark_eV": -1.2}}, "states_at_the_fermi_level_per_eV_per_atom": 0.52, "mean_states_per_eV_per_atom_in_ranges_from_the_fermi_level": {"−1.5 to 0 eV": 0.75, "−0.3 to 0 eV": 0.67, "0 to 0.3 eV": 0.41, "0 to 1.5 eV": 0.45}, "shares_at_the_fermi_level_percent": {"Zr 4d": 83, "Sn 5p": 7, "Si 3p": 4, "Sn 5s": 1, "the rest": 5}, "states_at_the_fermi_level_per_eV_per_atom_of_its_element": {"Zr 4d": 0.77, "Sn 5s": 0.009, "Sn 5p": 0.12, "Si 3p": 0.2}}, "structure": {"cell": {"a": 8.677, "c": 5.875}, "sites": [["Zr", "4d", "1/3", "2/3", 0], ["Zr", "6g", 0.2575, 0, 0.25], ["Sn", "6g", 0.6051, 0, 0.25], ["Si", "2b", 0, 0, 0]], "relaxed_in": "r²SCAN", "starting_structure": "a calculated one from the Materials Project"}, "ground_state": {"method": "r²SCAN", "program": "our DFT code", "energy_above_hull_meV_per_atom": 0, "magnetic_order": "none"}, "notes_on_the_results": {"notes": ["Within 1.5 eV of the Fermi level the density of states, per eV and atom and averaged over about 0.1 eV, is highest (0.91) at −1.10 eV. Within 1.5 eV of the Fermi level it is lowest (0.32) at +0.25 eV."]}, "run_times": {"this_property": ["Our DFT code, r²SCAN single point with density of states (18 atoms, 150 k-points, 891-point k-mesh for the density of states): 29 s on 16 vCPUs (AMD EPYC)."]}}